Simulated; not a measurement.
{"formula": "RbCuBr3", "space_group": "I4/mmm", "property": "lattice thermal conductivity", "of": {"temperature_K": 600}, "method": {"name": "the phonons' Boltzmann equation with three-phonon, four-phonon and isotope scattering but none by electrons, and wave-like tunnelling between branches, on forces from r²SCAN+rVV10", "program": "The DFT code, phono3py 4.13 and FourPhonon 1.3, with our own scripts for the force constants", "known_error": "In our tests near 300 K, some in PBEsol, crystals that were too anharmonic for this method or had imaginary modes came out at 0.3 to 4 times the measured value."}, "notes": ["The crystal is taken as perfectly ordered, and any mixing of its elements on one kind of site, as in a solid solution, would usually lower the conductivity, and greatly if their masses differ widely.", "An element's sites are numbered in the order in which the structure lists them.", "The supercells' electrons are smeared by 0.2 eV, which weakens any anomaly that comes from the Fermi surface.", "Wavevectors q are in the reciprocal axes of the conventional cell."], "caution": "Some of these results are doubtful; see the notes after them.", "values": {"conductivity_W_per_m_K": null}, "structure": {"cell": {"a": 7.224, "c": 10.666}, "sites": [["Rb", "4d", 0, 0.5, 0.25], ["Cu", "2a", 0, 0, 0], ["Cu", "2b", 0, 0, 0.5], ["Br", "4e", 0, 0, 0.2201], ["Br", "8h", 0.2654, 0.2654, 0]], "relaxed_in": "r²SCAN+rVV10", "starting_structure": "a calculated one from the Open Quantum Materials Database"}, "ground_state": {"method": "r²SCAN+rVV10", "program": "dft", "energy_above_hull_meV_per_atom": 0, "magnetic_order": "none"}, "notes_on_the_results": {"notes": ["The conductivity isn't settled, since in displacements as large as thermal motion's at 600 K the cubic forces are 35.9% of the harmonic ones, and we trust force constants of the lattice at rest only up to 30%. The fitted force constants give no imaginary phonon.", "Its phonons' widths are on average 38.1% of their frequencies, counting none as over 100%, where we trust this perturbation theory only up to 8%. Without four-phonon scattering, whose calculated rates are unsure once they are so high, the mean width would be 15.5%. The solution itself came to 0.21 W/(m K), as a mean over directions. That and the figures below may be far off, and count as no values. In our tests, crystals that were too anharmonic mostly came out at 0.4 to 0.9 times their measured conductivities, but CuI at 4 times. The force constants were fitted to the forces in 82 randomly displaced supercells, without the long-range forces of Born charges, which need a gap.", "By direction, the solution came to 0.24 W/(m K) in the plane of a and b, and 0.17 along c.", "In r²SCAN+rVV10 the crystal has no gap, or one of under 0.1 eV. Heat that electrons carry, which is most of a good metal's, is left out, and so is their scattering of phonons. In our test, InAs, InSb and black phosphorus, whose calculated gaps are under 0.1 eV, came within 13% of their measured conductivities. Cu, TiC and θ-TaN came within 15% of the lattice's part in published calculations that have that scattering, but W was 4 times as high. Al was about 2 to 3.5 times as high as published even without it. TiN, HfN, TaC and NbC, which were checked for their high values, were 4 to 9 times as high as published lattice parts.", "The heat capacity is 1.48 MJ/(m³ K). In displacements as large as classical thermal motion's, the cubic forces are 36% of the harmonic ones. The strongest bonds set that figure, which says little of a loosely held atom. Over all the modes, most of which carry little heat, the phonons' widths are on average 38.1% of their frequencies, and would be 15.5% without four-phonon scattering. Four-phonon collisions make 40% of the scattering of those that carry the heat.", "Half of the heat is carried by phonons below 34 cm⁻¹, and nine tenths below 154, in a spectrum that reaches 268 and whose widest gap runs from 192 to 235. Half is carried by free paths of over 0.68 nm, in modes that hold 2.3% of the heat capacity. Half is carried by phonons that are faster than 1.4 km/s, and half by those that live longer than 0.46 ps. These medians follow whichever modes still carry the heat, so more scattering can raise them.", "By frequency, in steps of 20 cm⁻¹ from zero, the shares of the heat are 27, 33, 13, 4, 4, 3, 3, 6 and 6%, with 1% above 180. By branch, counted from the lowest at each wavevector, the first 6 carry 14, 25, 16, 6, 4 and 6%, and the other 24 together 29%.", "These are the 8 modes with the largest shares of the heat on this mesh of 810 wavevectors, each with its number of equivalent wavevectors, its frequency, speed and lifetime, and their joint share: branch 3 at q = (1/9, 0, 0), ×4, 16 cm⁻¹, 3.1 km/s, 3.6 ps, 6.0%; branch 2 at q = (1/9, 0, 1/5), ×8, 14 cm⁻¹, 1.7 km/s, 4.3 ps, 4.3%; branch 2 at q = (1/9, 1/9, 0), ×4, 13 cm⁻¹, 1.7 km/s, 5.0 ps, 2.1%; branch 2 at q = (1/9, 0, 0), ×4, 8 cm⁻¹, 1.5 km/s, 4.9 ps, 1.9%; branch 3 at q = (1/9, 1/9, 0), ×4, 21 cm⁻¹, 2.9 km/s, 1.3 ps, 1.7%; branch 2 at q = (1/9, 1/9, 1/5), ×8, 15 cm⁻¹, 1.6 km/s, 2.2 ps, 1.6%; branch 2 at q = (2/9, 1/9, 1/5), ×16, 21 cm⁻¹, 1.6 km/s, 1.4 ps, 1.6%; branch 3 at q = (1/9, 0, 1/5), ×8, 21 cm⁻¹, 2.6 km/s, 0.49 ps, 1.2%. The modes nearest Γ also stand for the longer waves that the mesh misses, so their shares, and those of the lowest frequencies, depend on the mesh. The four-phonon rates are sampled at random, so the lifetime and share of a mode that is scattered mostly that way can be far off.", "It would be 31% higher without four-phonon scattering, the same with one isotope of each element, and the same by relaxation times, which treat every collision as resisting the flow. Tunnelling between modes gives 66% of it, or 0.14 W/(m K), which is left out of the shares of the heat above. Our own correction for the longest sound waves, which phono3py's mesh samples poorly, gives 3% of the conductivity. In grains of 100 nm, whose walls scatter every phonon, it is 0.21 W/(m K), or 100% as much. That includes 0.14 W/(m K) of tunnelling, which was calculated again with the walls' scattering added to the modes' widths. Of the heat in those grains, tunnelling aside, half is carried below 34 cm⁻¹ and nine tenths below 154, and the lowest three branches carry 54%. With tunnelling, the conductivity within such a grain is 0.23 W/(m K) along a, 0.23 along b and 0.17 along c. Tunnelling isn't calculated again for the mean values without four-phonon scattering and with one isotope of each element, but is held at 0.14 W/(m K).", "By the fitted force constants, the lowest optical mode at Γ is 20 cm⁻¹, moving the atoms mostly perpendicular to c, with 100% of its kinetic energy on Br (100% on Br2); and the lowest mode of the waves that double the cell, at the zone-boundary point q = (0, 0, 1), is 23 cm⁻¹, moving the atoms mostly perpendicular to c, with 100% of its kinetic energy on Br (100% on Br2). Under 40 cm⁻¹ the fit can be off by tens of cm⁻¹, and can hide a weak instability. A mode can be low because its atoms are heavy, so these shares needn't show which atom is held most loosely.", "At 600 K its phonons are strongly damped. Heat then also shifts their frequencies, which is left out, and can change the value by a third or more.", "A separate calculation of its harmonic spectrum, by frozen waves, found no imaginary mode at its own wavevectors.", "The remaining notes are on the crystal's structure and ground state.", "The ground state's bands, in r²SCAN+rVV10, touch or overlap only slightly, and that functional can close a real gap."]}, "run_times": {"this_property": ["Drawing of randomly displaced supercells: 1 s on 4 vCPUs (AMD EPYC).", "r²SCAN+rVV10 single point, 86 runs: from 12 s (40 atoms, 16 k-points) to 3.1 min (50 atoms, 50 k-points) on 16 vCPUs (Intel Xeon), summing to 48 min.", "phono3py and FourPhonon, phonon Boltzmann transport with three-phonon scattering and randomly sampled four-phonon processes, after a fit of force constants to given forces (10 atoms, 810 three-phonon q-points): 2.0 min on 16 vCPUs (AMD EPYC).", "Together these used 13 vCPU-hours."]}}